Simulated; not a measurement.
{"series": "decomposition of an adsorbed fragment, as the reaction changes (crystal: Si; face: (001)-2×1; cover of the other sites: none; site: the two atoms of one dimer; other atom's group: H; a guest atom: with one Ge atom just under the site)", "what_changes": "the reaction", "about": "These values are gathered from the members' own records, and the series may have further members that aren't given here. A pair of members is compared in the methods that have both. The methods disagree on it if two put it in opposite orders, each by more than any stated margin, and it's otherwise too close to tell if one is within that margin. Signs are counted likewise. A percentage is null where the mean size is within the margin. Agreement between methods doesn't show that they're right.", "quantities": [{"quantity": "the barrier from the lowest earlier minimum on the surface to the saddle, in eV"}, {"quantity": "the largest rise on the whole way from the reactants to the products, any desorption included, in eV"}, {"quantity": "the reaction energy, in eV", "methods_and_checks": ["Plane-wave PAW DFT on slabs in the DFT code, with no zero-point terms. A learned potential proposed the structures, r²SCAN+rVV10 converged them, and any other method is a single point on those. This sort of step missed our check against measurements. Against a barrier that we estimated from the measured lifetime of SiH₃ on Si(001) and an assumed prefactor, with zero-point terms added and the lowest of our mechanisms, r²SCAN+rVV10 was 0.34 eV too low (36% of its size). On the same structures the error was 0.34 eV (37%) in HSE06-D3(BJ), 0.53 eV (56%) in rev-vdW-DF2, 0.40 eV (43%) in RPBE. RPBE has no dispersion term, so can put a state that dispersion binds, as it does a large adsorbed molecule, far too high. The methods' agreement is therefore also counted without it."], "members": [{"member": "BH₂* → BH* + H*, at the two atoms of one dimer (Si–BH₂ and Si–H)", "note": "Its own record lists a doubt.", "r²SCAN+rVV10": -0.79, "HSE06-D3(BJ)": -0.71, "rev-vdW-DF2": -0.65, "RPBE": -0.66}, {"member": "GeH₃* → GeH₂* + H*, at the two atoms of one dimer (Si–GeH₃ and Si–H)", "note": "Its own record lists a doubt. In one of its states a bare dimer is flat, and the methods disagree on what that costs.", "r²SCAN+rVV10": -1.09, "HSE06-D3(BJ)": -1.02, "rev-vdW-DF2": -0.99, "RPBE": -0.92}, {"member": "PH₂* → PH* + H*, at the two atoms of one dimer (Si–PH₂ and Si–H)", "note": "Its own record lists a doubt. In one of its states a bare dimer is flat, and the methods disagree on what that costs.", "r²SCAN+rVV10": -0.7, "HSE06-D3(BJ)": -0.61, "rev-vdW-DF2": -0.62, "RPBE": -0.56}, {"member": "SiH₃* → SiH₂* + H*, at the two atoms of one dimer (Si–SiH₃ and Si–H)", "note": "Its own record lists a doubt. In one of its states a bare dimer is flat, and the methods disagree on what that costs.", "r²SCAN+rVV10": -0.96, "HSE06-D3(BJ)": -0.89, "rev-vdW-DF2": -0.83, "RPBE": -0.76}], "agreement": {"margin": 0.03, "all methods but RPBE": {"on_each_member's_sign": {"agree": 4, "disagree": 0}, "on_each_pair's_order": {"agree": 5, "disagree": 0, "too_close_to_tell": 1}}, "all methods": {"on_each_member's_sign": {"agree": 4, "disagree": 0}, "on_each_pair's_order": {"agree": 5, "disagree": 0, "too_close_to_tell": 1}}, "HSE06-D3(BJ) against r²SCAN+rVV10": {"on_each_member's_sign": {"agree": 4, "disagree": 0}, "on_each_pair's_order": {"agree": 6, "disagree": 0}, "mean_difference": 0.0775, "mean_absolute_difference_as_percent_of_the_mean_size": 8.8, "mean_absolute_difference_in_changes_between_members_as_percent_of_their_mean_size": 5.2}, "rev-vdW-DF2 against r²SCAN+rVV10": {"on_each_member's_sign": {"agree": 4, "disagree": 0}, "on_each_pair's_order": {"agree": 5, "disagree": 0, "too_close_to_tell": 1}, "mean_difference": 0.113, "mean_absolute_difference_as_percent_of_the_mean_size": 12.7, "mean_absolute_difference_in_changes_between_members_as_percent_of_their_mean_size": 15.7}, "RPBE against r²SCAN+rVV10": {"on_each_member's_sign": {"agree": 4, "disagree": 0}, "on_each_pair's_order": {"agree": 6, "disagree": 0}, "mean_difference": 0.16, "mean_absolute_difference_as_percent_of_the_mean_size": 18.1, "mean_absolute_difference_in_changes_between_members_as_percent_of_their_mean_size": 17.9}}}]}